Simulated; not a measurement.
{"material": "BaSi", "space_group": "Cmcm (63)", "method": "Plane-wave PAW DFT in our DFT code, on a perfect, fully ordered crystal, which may really be disordered, or stable only at another pressure or temperature. The main method, r²SCAN, relaxed it at 0 K within its space group, and searched its primitive cell for a lower electronic or magnetic state. Its Fermi surface is in r²SCAN, PBEsol, LAK (the meta-GGA of Lebeda, Aschebrock and Kümmel), HSE06 and r²SCAN with spin–orbit coupling, all from that structure and any moments, with no further search. Spin–orbit coupling is left out unless it's named. The interpolated bands were cut into sheets at a row of energies, for a thermal mean at 295 K, and Chambers's formula was summed over the electrons' semiclassical orbits on them, without magnetic breakdown. Except in any section on phonons, the scattering isn't calculated. Every state is assumed to have either the same mean free path λ or the same relaxation time, whose size then cancels from the weak-field Hall coefficient.", "definitions": "The Hall tensor R is that of E = (R B) × J, and is negative for electrons. Its mean is a third of its trace. The Hall density is 1/|eR|, from that mean, and counts the carriers only for a single round pocket. ρλ is the resistivity times an equal path, and its mean is that of the mean conductivity. The Hall mobility is the size of the mean R over the mean resistivity, so in an anisotropic metal it mixes directions. It's left out where the anisotropy is extreme, or puts it above the mobility for every choice of axes. The ballistic conductance is per area of the named plane. x lies along a, y in the plane of a and b, and z at right angles to both.", "tests": "Our tests, as shares of a Hall tensor's largest component (or of 0.5e-10 m³/C, if that is more), for assumed scattering: in the main method, finer meshes and sheets moved about 4,000 metals' tensors at 0 K by a median 0.3%, about one in 100 by over 10%, and the worst by 56%. Our own sum over the triangles stands in for the orbits where the usual sheets failed, where ρλ differs over tenfold between directions, or where the tensors at 0 and 295 K lie very far apart. In PBEsol, VASP with BoltzTraP2 repeated 131 cells of up to 8 atoms within a median 2.5% for equal paths and 5% for equal times, though a tenth were over about 20% off, and the worst 73%. The finer settings moved the mean transverse magnetoresistance at 100 T nm by a median 0.3% of itself and up to 20%, where it's over 0.001%. HSE06's k-mesh is twice as coarse as the others', and neither it nor the phonons' meshes were tested.", "lab_check": "Our Hall coefficients missed their lab check, which was fixed beforehand for equal paths. In 15 nonmagnetic compounds at room temperature, two of them silicides and none an aluminide, the main method's differed from the measured ones by a median 59%, with one sign wrong, and 5 of 14 elements' signs were wrong too. For equal times the compounds' differed by 57%, with no sign wrong. With the phonons' own scattering they differed by 39%, with no sign wrong, in the 14 that gave a value. Most of the measurements are of films or were read off figures, and three doubtful ones were left out. Other studies of three of our worst misses, which we looked for only afterwards, differ from those used by up to tenfold and lie nearer to ours, so these figures may overstate our errors up to twofold.", "series": ["The Ba–Si system: Hall coefficients", "Crystals in Cmcm with 2 Si and 2 X in the primitive cell: Hall coefficients", "Crystals in Cmcm with 2 Ba and 2 X in the primitive cell: Hall coefficients"], "doubts": ["Some of these results are doubtful; see the notes after them."], "with_the_phonons'_scattering": {"method": "The linearised Boltzmann equation was solved at 295 K, at each functional's own 0 K lattice and without spin–orbit coupling, with harmonic phonons and their couplings from density-functional perturbation theory. It leaves out thermal expansion, anharmonicity, defects and all other scattering. The mean free path is ρλ over the resistivity, averaged over three axes.", "by_method": {"r²SCAN": {"Hall_coefficient_1e-10_m3_C": {"field along a": -33.3, "field along b": 102.0, "field along c": -27.6, "mean": 13.6}, "resistivity_uohm_cm": {"along a": 124.0, "along b": 167.0, "along c": 34.2, "mean": 69.3}, "mean_free_path_nm": 9.63, "Hall_mobility_cm2_V_s": 20.0, "cell_lengths_A": [5.061, 12.059, 4.145]}, "PBEsol": {"Hall_coefficient_1e-10_m3_C": {"field along a": -24.2, "field along b": 32.2, "field along c": -27.8, "mean": -6.61}, "resistivity_uohm_cm": {"along a": 114.0, "along b": 168.0, "along c": 28.8, "mean": 60.8}, "mean_free_path_nm": 7.35, "Hall_mobility_cm2_V_s": 11.0, "cell_lengths_A": [4.945, 11.936, 4.072]}, "RPBE": {"Hall_coefficient_1e-10_m3_C": {"field along a": -28.9, "field along b": 51.3, "field along c": -22.5, "mean": -0.015}, "resistivity_uohm_cm": {"along a": 114.0, "along b": 190.0, "along c": 33.6, "mean": 68.5}, "mean_free_path_nm": 8.03, "cell_lengths_A": [5.079, 12.318, 4.196]}}, "the_resistivity's_lab_check": "This method missed its lab check. At room temperature the main method differed from the measured phonon-limited resistivities of 10 compounds by a factor of 1.6 on average (7 too low). Studies of one compound can differ by 70%. It differed from 16 less certain values, most of which include defects' resistance, by a factor of 1.9 on average (15 too low).", "notes_on_the_results": {"doubts": ["With the phonons' scattering, the methods disagree on the mean Hall coefficient's sign."]}}, "Hall_coefficient_at_295_K_for_assumed_scattering_1e-10_m3_C": {"r²SCAN": {"equal_mean_free_paths": {"field along a": -38.3, "field along b": 45.8, "field along c": -48.9, "mean": -13.8}, "equal_relaxation_times": {"field along a": -39.0, "field along b": 116.0, "field along c": -14.4, "mean": 20.8}}, "PBEsol": {"equal_mean_free_paths": {"field along a": -27.0, "field along b": 21.1, "field along c": -34.5, "mean": -13.5}, "equal_relaxation_times": {"field along a": -32.7, "field along b": 51.4, "field along c": -14.7, "mean": 1.32}}, "LAK": {"equal_mean_free_paths": {"field along a": -50.6, "field along b": 108.0, "field along c": -68.7, "mean": -3.86}, "equal_relaxation_times": {"field along a": -46.1, "field along b": 211.0, "field along c": -19.6, "mean": 48.5}}, "HSE06": {"equal_mean_free_paths": {"field along a": -44.3, "field along b": 67.3, "field along c": -58.1, "mean": -11.7}, "equal_relaxation_times": {"field along a": -45.7, "field along b": 161.0, "field along c": -15.3, "mean": 33.2}}, "r²SCAN with spin–orbit coupling": {"equal_mean_free_paths": {"field along a": -38.6, "field along b": 45.5, "field along c": -48.6, "mean": -13.9}, "equal_relaxation_times": {"field along a": -39.2, "field along b": 115.0, "field along c": -14.6, "mean": 20.5}}}, "its_mean_for_equal_paths": {"sign": "All 5 methods with a value have it negative, though they share that assumption.", "range_across_methods_1e-10_m3_C": 10.0, "as_percent_of_their_mean_size": 88.0, "equal_times_give_the_opposite_sign_in": ["r²SCAN", "PBEsol", "LAK", "HSE06", "r²SCAN with spin–orbit coupling"]}, "by_band_in_r²SCAN_for_equal_paths": {"about": "The bands near the Fermi level, upwards in energy, but for those with next to no part. Two that a screw axis sticks together on a face of the zone count as one.", "bands": [{"percent_of_the_conductivity": 54.6, "part_of_the_mean_Hall_coefficient_1e-10_m3_C": 32.9}, {"percent_of_the_conductivity": 45.4, "part_of_the_mean_Hall_coefficient_1e-10_m3_C": -46.7}]}, "magnetoresistance": {"about": "The rise of the resistivity in a field, in % and to no finer than 0.001, for equal paths. It depends only on the field times the path. A mean is over fields and currents along x, y and z. These values have no lab check.", "transverse_mean": {"r²SCAN": {"100 T nm": 2.3, "1000 T nm": 110.0}, "PBEsol": {"100 T nm": 1.9, "1000 T nm": 84.0}, "LAK": {"100 T nm": 2.8, "1000 T nm": 120.0}, "HSE06": {"100 T nm": 2.7, "1000 T nm": 120.0}, "r²SCAN with spin–orbit coupling": {"100 T nm": 2.3, "1000 T nm": 110.0}}, "longitudinal_mean": {"r²SCAN": {"100 T nm": 0.31, "1000 T nm": 4.2}, "PBEsol": {"100 T nm": 0.36, "1000 T nm": 5.4}, "LAK": {"100 T nm": 0.39, "1000 T nm": 4.6}, "HSE06": {"100 T nm": 0.39, "1000 T nm": 4.7}, "r²SCAN with spin–orbit coupling": {"100 T nm": 0.28, "1000 T nm": 4.0}}, "in_r²SCAN_at_100_T_nm": {"field along x": {"current along x": 0.39, "current along y": 4.0, "current along z": 0.41}, "field along y": {"current along x": 3.8, "current along y": 0.42, "current along z": 3.1}, "field along z": {"current along x": 0.57, "current along y": 2.3, "current along z": 0.13}}}, "Fermi_surface": {"r²SCAN": {"rho_lambda_1e-16_ohm_m2": {"along a": 102.0, "along b": 147.0, "along c": 41.0, "mean": 73.1}, "mean_speed_1e5_m_s": 4.43, "ballistic_conductance_1e15_S_m2": {"(001)": 0.146, "(100)": 0.0777, "(010)": 0.0566, "(110)": 0.0799, "(101)": 0.126, "(011)": 0.141, "(111)": 0.123}}, "PBEsol": {"rho_lambda_1e-16_ohm_m2": {"along a": 76.6, "along b": 122.0, "along c": 30.0, "mean": 54.9}, "mean_speed_1e5_m_s": 4.22, "ballistic_conductance_1e15_S_m2": {"(001)": 0.198, "(100)": 0.103, "(010)": 0.0717, "(110)": 0.104, "(101)": 0.17, "(011)": 0.189, "(111)": 0.166}}, "LAK": {"rho_lambda_1e-16_ohm_m2": {"along a": 139.0, "along b": 167.0, "along c": 55.7, "mean": 96.4}, "mean_speed_1e5_m_s": 4.65, "ballistic_conductance_1e15_S_m2": {"(001)": 0.109, "(100)": 0.0571, "(010)": 0.0473, "(110)": 0.0606, "(101)": 0.0931, "(011)": 0.105, "(111)": 0.0914}}, "HSE06": {"rho_lambda_1e-16_ohm_m2": {"along a": 116.0, "along b": 169.0, "along c": 48.9, "mean": 85.8}, "mean_speed_1e5_m_s": 5.0, "ballistic_conductance_1e15_S_m2": {"(001)": 0.123, "(100)": 0.0676, "(010)": 0.0477, "(110)": 0.0695, "(101)": 0.106, "(011)": 0.118, "(111)": 0.104}}, "r²SCAN with spin–orbit coupling": {"rho_lambda_1e-16_ohm_m2": {"along a": 101.0, "along b": 148.0, "along c": 40.8, "mean": 73.0}, "mean_speed_1e5_m_s": 4.41, "ballistic_conductance_1e15_S_m2": {"(001)": 0.147, "(100)": 0.0779, "(010)": 0.0563, "(110)": 0.0801, "(101)": 0.126, "(011)": 0.141, "(111)": 0.123}}}, "at_0_K": {"Hall_coefficient_1e-10_m3_C": {"r²SCAN": {"equal_mean_free_paths": {"field along a": -40.1, "field along b": 40.2, "field along c": -50.3, "mean": -16.7}, "equal_relaxation_times": {"field along a": -42.2, "field along b": 120.0, "field along c": -14.1, "mean": 21.3}}, "PBEsol": {"equal_mean_free_paths": {"field along a": -27.9, "field along b": 20.5, "field along c": -35.7, "mean": -14.4}, "equal_relaxation_times": {"field along a": -33.7, "field along b": 52.0, "field along c": -15.6, "mean": 0.923}}, "LAK": {"equal_mean_free_paths": {"field along a": -58.3, "field along b": 86.9, "field along c": -80.8, "mean": -17.4}, "equal_relaxation_times": {"field along a": -50.2, "field along b": 240.0, "field along c": -23.7, "mean": 55.4}}, "HSE06": {"equal_mean_free_paths": {"field along a": -47.0, "field along b": 60.2, "field along c": -61.8, "mean": -16.2}, "equal_relaxation_times": {"field along a": -47.8, "field along b": 167.0, "field along c": -16.2, "mean": 34.5}}, "r²SCAN with spin–orbit coupling": {"equal_mean_free_paths": {"field along a": -40.4, "field along b": 40.1, "field along c": -50.0, "mean": -16.8}, "equal_relaxation_times": {"field along a": -42.5, "field along b": 119.0, "field along c": -14.4, "mean": 20.8}}}, "largest_change_of_a_component_with_finer_meshes_and_sheets_in_r²SCAN": {"equal_mean_free_paths": {"1e-10_m3_C": 0.14, "percent_of_the_largest_component": 0.3}, "equal_relaxation_times": {"1e-10_m3_C": 0.13, "percent_of_the_largest_component": 0.1}}}, "copper_calculated_likewise": {"Hall_coefficient_at_295_K_1e-10_m3_C": {"with_the_phonons'_scattering": {"r²SCAN": -0.399, "PBEsol": -0.389, "RPBE": -0.477}, "equal_mean_free_paths": {"r²SCAN": -0.357, "PBEsol": -0.358, "LAK": -0.35, "HSE06": -0.375}, "equal_relaxation_times": {"r²SCAN": -0.452, "PBEsol": -0.453, "LAK": -0.444, "HSE06": -0.472}}, "transverse_magnetoresistance_at_100_T_nm_percent": {"r²SCAN": 0.027, "PBEsol": 0.027, "LAK": 0.027, "HSE06": 0.028}}, "structure_in_r²SCAN": {"conventional_cell": {"lengths_A": [5.0609, 12.0594, 4.1451], "angles_deg": [90.0, 90.0, 90.0]}, "primitive_vectors_A": [[2.5305, -6.0297, 0.0], [2.5305, 6.0297, 0.0], [0.0, 0.0, 4.1451]], "fractional_sites": [["Ba", 0.8608, 0.1392, 0.25], ["Ba", 0.1392, 0.8608, 0.75], ["Si", 0.5575, 0.4425, 0.25], ["Si", 0.4425, 0.5575, 0.75]]}, "notes_on_the_results": {"doubts": ["The mean Hall coefficient's sign depends on the scattering: r²SCAN's for equal paths is the opposite of that for equal times and the phonons' own scattering in r²SCAN, and so may be wrong.", "In r²SCAN its bands' parts of the mean Hall coefficient for equal paths nearly cancel, so unequal scattering could change even its sign.", "In r²SCAN its ρλ differs 3.6-fold between directions, so a polycrystal's Hall coefficient can lie far from this mean."]}, "run_times": ["r²SCAN relaxation of the crystal, with a search for lower electronic states, in our DFT code (4 atoms): 48 s on 32 vCPUs (Intel Xeon).", "r²SCAN Fermi sheets at 295 K, with their orbits in a magnetic field, in our DFT code (4 atoms): 49 s on 16 vCPUs (Intel Xeon).", "r²SCAN Fermi sheets at 0 K, with their orbits in a magnetic field, in our DFT code, 2 runs (4 atoms): 13 to 56 s each on 16 vCPUs (AMD EPYC, AMD EPYC 9755).", "PBEsol Fermi sheets at 295 K, with their orbits in a magnetic field, in our DFT code (4 atoms): 63 s on 16 vCPUs (Intel Xeon).", "PBEsol Fermi sheets at 0 K, with their orbits in a magnetic field, in our DFT code (4 atoms): 12 s on 16 vCPUs (Intel Xeon).", "LAK Fermi sheets at 295 K, with their orbits in a magnetic field, in our DFT code (4 atoms): 47 s on 16 vCPUs (AMD EPYC).", "LAK Fermi sheets at 0 K, with their orbits in a magnetic field, in our DFT code (4 atoms): 28 s on 16 vCPUs (Intel Xeon).", "HSE06 Fermi sheets at 295 K, with their orbits in a magnetic field, in our DFT code (4 atoms): 48 s on 16 vCPUs (Intel Xeon).", "HSE06 Fermi sheets at 0 K, with their orbits in a magnetic field, in our DFT code (4 atoms): 22 s on 16 vCPUs (AMD EPYC).", "r²SCAN with spin–orbit coupling Fermi sheets at 295 K, with their orbits in a magnetic field, in our DFT code (4 atoms): 56 s on 16 vCPUs (AMD EPYC).", "r²SCAN with spin–orbit coupling Fermi sheets at 0 K, with their orbits in a magnetic field, in our DFT code (4 atoms): 77 s on 16 vCPUs (Intel Xeon).", "r²SCAN phonons and their Hall coefficient, in our DFT code (4 atoms): 2,402 s on 32 vCPUs (AMD EPYC 9755).", "PBEsol relaxation of the crystal, with a search for lower electronic states, in our DFT code (4 atoms): 47 s on 32 vCPUs (Intel Xeon).", "PBEsol phonons and their Hall coefficient, in our DFT code (4 atoms): 654 s on 32 vCPUs (AMD EPYC).", "RPBE relaxation of the crystal, with a search for lower electronic states, in our DFT code (4 atoms): 204 s on 32 vCPUs (Intel Xeon).", "RPBE phonons and their Hall coefficient, in our DFT code (4 atoms): 1,729 s on 32 vCPUs (AMD EPYC 9755)."]}